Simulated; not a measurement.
{"formula": "AgSnAsS4", "space_group": "Imma", "property": "band gap under pressure", "method": {"name": "r²SCAN, from cells of slightly less and more volume with the shape and atoms relaxed, at 0 K", "program": "dft", "known_error": "In our tests of r²SCAN on nine mostly stiff crystals without moments, the gap's dE/d ln V was on average 1.0 eV from the measured one and its dE/dP 7 meV per GPa, though a soft crystal's error per GPa can be many times that."}, "notes": ["The slopes leave out spin–orbit coupling, which can change them.", "The remaining notes are on the crystal's structure and ground state.", "r²SCAN puts Cu's and Ag's filled d levels too high, so such a compound's gap is typically 0.6 to 1.1 eV too narrow, and can close."], "caution": "Some of these results are doubtful; see the notes after them.", "structure": {"cell": {"a": 7.584, "b": 7.677, "c": 10.659}, "sites": [["Ag", "4e", 0, 0.25, 0.6339], ["Sn", "4a", 0, 0, 0], ["As", "4c", 0.25, 0.25, 0.25], ["S", "8h", 0, 0.0196, 0.2384], ["S", "8i", 0.2315, 0.25, 0.0051]], "relaxed_in": "r²SCAN", "starting_structure": "a calculated one from the Alexandria database"}, "values": {"gap_slope_with_pressure_meV_per_GPa": -12.6, "gap_slope_with_log_volume_eV": 0.86, "least_direct_gap_slope_with_log_volume_eV": -0.83, "hydrostatic_bulk_modulus_GPa": 68.6}, "ground_state": {"method": "r²SCAN", "program": "dft", "energy_above_hull_meV_per_atom": 53, "band_gap_eV": 0.58, "band_gap_with_spin_orbit_eV": 0.59, "magnetic_order": "none"}, "notes_on_the_results": {"notes": ["With 2% less and more volume (steps of 0.02 in ln V), and the shape and atoms relaxed, the pressure changes by +1.44 and −1.31 GPa, which is a bulk modulus of 68.6 GPa. Each 1% of volume changes a by 0.36%, b by 0.26% and c by 0.39%.", "The r²SCAN gap changes by −17 meV when squeezed and by +18 meV when stretched, so dE/d ln V is 0.86 eV and dE/dP is −12.6 meV per GPa.", "The least direct gap changes by +18 meV when squeezed and by −15 meV when stretched, so its dE/d ln V is −0.83 eV and its dE/dP is 12.1 meV per GPa.", "A slope of under 1 eV in the volume is within the method's error, so even its sign is unsure."]}, "run_times": {"this_property": ["r²SCAN relaxation in a fixed cell, 6 runs (14 atoms, 5×5×5 k-mesh): from 9 s (2 steps) to 18 s (4 steps) on 16 vCPUs (AMD EPYC), summing to 79 s.", "r²SCAN single point with band energies, 3 runs (14 atoms, 4×4×4 k-mesh, bands at 20 k-points): 14 s each on 4 vCPUs (AMD EPYC), summing to 42 s.", "Together these used 24 vCPU-minutes."]}}